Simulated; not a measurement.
{"formula": "AgSb", "space_group": "C2/m", "property": "optical response and colour of a metal", "method": {"name": "r²SCAN", "program": "dft", "known_error": "In our tests on 21 metals, its reflectance near 633 nm missed the measured one by 4 percentage points in the median, but by 19 to 28 in copper, TiN and AuAl₂, and in an earlier test by 38 in VN."}, "notes": ["The spectrum is that of independent particles, without local fields or spin–orbit coupling. The free electrons' damping isn't calculated, but taken as 0.1 eV. The transitions between bands are smeared by 0.1 eV, and their lifetimes, which would smooth peaks and dips, are left out.", "A reflectance is a flat surface's at normal incidence, and the colour is that of its mirror reflection in daylight. They and ε are means over polarisations. The film is free-standing and has that mean ε, and the sunlight is AM1.5G. The sphere is far smaller than the wavelength, and a value for a range is a mean over photon energy. The dip is the lowest clear local minimum from 390 to 750 nm, and its place is only rough.", "r²SCAN puts the filled d bands of Ag too high, so any transitions from them begin too low, in a true metal by some tenths of an eV.", "The lowest plasmon is taken as the first energy at which ε₁ rises through zero with an ε₂ under 2, or under 5 if that zero is sharp. The strongest peak of energy loss can lie far higher. Over 8 eV ε₁ often grazes zero, so the plasmon can be many eV wide, and another zero could have counted. Its energy hasn't been tested against measurement."], "structure": {"cell": {"a": 13.173, "b": 3.266, "c": 4.656, "beta": 103.4}, "sites": [["Ag", "4i", 0.1638, 0, 0.0642], ["Sb", "4i", 0.3874, 0, 0.4696]], "relaxed_in": "r²SCAN", "starting_structure": "a calculated one from the Alexandria database"}, "values": {"unscreened_plasma_energy_of_free_electrons_eV": 6.74, "least_unscreened_plasma_energy_over_polarisations_eV": 4.84, "polarisation_of_plasmon_and_onset": "in the direction in which the crystal conducts best", "lowest_plasmon_eV": 11.31, "interband_onset_eV": null, "reflectance_percent": {"450 nm": 55, "550 nm": 51, "633 nm": 49, "650 nm": 50}, "permittivity_at_633_nm": {"ε1": 2.4, "ε2": 11}, "dip_in_reflectance": {"wavelength_nm": 610, "reflectance_percent": 49}, "interband_ε2": {"0.5 eV": 23, "0.75 eV": 13, "1 eV": 8.2, "1.25 eV": 6.2, "1.5 eV": 7.6, "2 eV": 11, "3 eV": 16, "5 eV": 6.5}, "colour_CIELAB": {"L*": 77, "a*": -1, "b*": -4, "C*": 4}, "sunlight_absorbed_by_an_opaque_piece_percent": 39, "daylight_through_a_10_nm_film_percent": 31, "width_of_hyperbolic_range_eV": 0.2, "absorption_of_a_small_sphere_in_water_um2_per_um3": {"400 to 700 nm": 12, "700 to 1350 nm": 8.0}, "mean_interband_ε2_from_800_to_2500_nm": 10}, "ground_state": {"method": "r²SCAN", "program": "dft", "energy_above_hull_meV_per_atom": 111, "magnetic_order": "none"}, "notes_on_the_results": {"notes": ["The free electrons' plasma energy is 6.74 eV (9.2 along b, 5.4 at 36° from c and 4.8 at 50° from a). The plasmon is given for light polarised in the direction in which the crystal conducts best. With the transitions between bands, the lowest plasmon lies at 11.31 eV, where that polarisation's ε₁ rises through zero and ε₂, with the free electrons' part, is 0.87.", "Up to 8 eV, the mean ε₂ of the transitions between bands has a local peak of 18 at 2.5 eV. For light polarised in the direction in which the crystal conducts best, the ε₂ of the transitions between bands is already over 1 at 0.3 eV, the lowest energy that is looked at, so no onset is given. A clear window, in which it stays under 1 just above the plasmon, is looked for only where the plasmon lies under 5 eV.", "At 633 nm, by axis, ε is −12 + 9.2i along b, 7.0 + 6.4i at 13° from c and 13 + 17i at 27° from a. Depending on the polarisation, the reflectance runs from 28 to 74%, a contrast of 46 points.", "Between 0.5 and 5 eV, a small sphere of it in water absorbs with its most prominent peak at 1.40 eV, where its cross-section for each volume is 12 μm² per μm³ and ε is −2.6 + 5.5i for the polarisation that absorbs most. By 5 eV that cross-section has risen further, to 96. The sphere's plasmon needs ε₁ near −3.5 and a small ε₂.", "From 1.86 eV to 2.06 eV the crystal is hyperbolic: ε₁ is negative for one polarisation and positive for another, and in both larger in size than ε₂. The loss matters least at 1.98 eV, where ε is −12 + 9.6i along b and 7.2 + 6.6i at 14° from c. Its lower end is set by the positive ε₁, and just beyond it ε is 5.7 + 5.7i at 11° from c. Its upper end is set by the negative ε₁, and just beyond it ε is −11 + 11i along b."]}, "run_times": {"this_property": ["r²SCAN single point with independent-particle optics (4 atoms, 756 k-points, 378-point k-mesh for the optics, 63 bands, k·p interpolation between the k-points): 95 s on 4 vCPUs (Intel Xeon)."]}}